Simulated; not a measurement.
{"formula": "YV2Pd9", "space_group": "P4/mmm", "property": "altermagnetism and spin splitting", "method": {"name": "r²SCAN", "program": "dft", "known_error": "Its classing of a given order agreed with a second analysis for all 137 antiferromagnets in our tests, so it is as sure as the calculated order and structure."}, "notes": ["The remaining notes are on the crystal's structure and ground state.", "r²SCAN can give a metal moments that are too large, or that the real one lacks, and can choose the wrong order."], "structure": {"cell": {"a": 3.946, "c": 11.888}, "sites": [["Y", "1a", 0, 0, 0], ["V", "2g", 0, 0, 0.3367], ["Pd", "1c", 0.5, 0.5, 0], ["Pd", "2e", 0, 0.5, 0.5], ["Pd", "2h", 0.5, 0.5, 0.34], ["Pd", "4i", 0, 0.5, 0.1814]], "relaxed_in": "r²SCAN", "starting_structure": "a calculated one from the Alexandria database"}, "values": {"is_altermagnet": false, "largest_spin_moment_within_a_sphere_μB": 1.74}, "ground_state": {"method": "r²SCAN", "program": "dft", "energy_above_hull_meV_per_atom": 15, "magnetic_order": "antiferromagnetic"}, "notes_on_the_results": {"notes": ["In the calculated order, spins are opposed in all of the V–V pairs at 3.88 Å and in all at 3.95 Å. The real crystal's pattern can be another.", "It isn't an altermagnet, since a translation takes one spin's atoms to the other's, which makes the two spins' bands the same at every k-point. None of the orders that were searched is one."]}}